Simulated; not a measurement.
{"formula": "MgNiIr2B", "space_group": "P4/mmm", "property": "optical response and colour of a metal", "method": {"name": "r²SCAN", "program": "dft", "known_error": "In our tests on 21 metals, its reflectance near 633 nm missed the measured one by 4 percentage points in the median, but by 19 to 28 in copper, TiN and AuAl₂, and in an earlier test by 38 in VN."}, "notes": ["The spectrum is that of independent particles, without local fields or spin–orbit coupling. The free electrons' damping isn't calculated, but taken as 0.1 eV. The transitions between bands are smeared by 0.1 eV, and their lifetimes, which would smooth peaks and dips, are left out.", "A reflectance is a flat surface's at normal incidence, and the colour is that of its mirror reflection in daylight. They and ε are means over polarisations. The film is free-standing and has that mean ε, and the sunlight is AM1.5G. The sphere is far smaller than the wavelength, and a value for a range is a mean over photon energy. The dip is the lowest clear local minimum from 390 to 750 nm, and its place is only rough.", "These are the figures of the magnetic order that is given, and can change much with that order. The plasma energy and colour can be far off if the moments are false.", "The lowest plasmon is taken as the first energy at which ε₁ rises through zero with an ε₂ under 2, or under 5 if that zero is sharp. The strongest peak of energy loss can lie far higher. Over 8 eV ε₁ often grazes zero, so the plasmon can be many eV wide, and another zero could have counted. Its energy hasn't been tested against measurement.", "The remaining notes are on the crystal's structure and ground state.", "r²SCAN can give a metal moments that are too large, or that the real one lacks, and can choose the wrong order."], "values": {"unscreened_plasma_energy_of_free_electrons_eV": 3.47, "polarisation_of_plasmon_and_onset": "none, as they are those of the mean ε", "lowest_plasmon_eV": 16.42, "interband_onset_eV": null, "reflectance_percent": {"450 nm": 51, "550 nm": 49, "633 nm": 51, "650 nm": 53}, "permittivity_at_633_nm": {"ε1": 0.19, "ε2": 17}, "dip_in_reflectance": {"wavelength_nm": 560, "reflectance_percent": 49}, "interband_ε2": {"0.5 eV": 36, "0.75 eV": 37, "1 eV": 29, "1.25 eV": 27, "1.5 eV": 28, "2 eV": 17, "3 eV": 16, "5 eV": 7.6}, "colour_CIELAB": {"L*": 76, "a*": 1, "b*": -1, "C*": 2}, "sunlight_absorbed_by_an_opaque_piece_percent": 45, "daylight_through_a_10_nm_film_percent": 27, "width_of_hyperbolic_range_eV": 0.0, "absorption_of_a_small_sphere_in_water_um2_per_um3": {"400 to 700 nm": 14, "700 to 1350 nm": 4.8}, "mean_interband_ε2_from_800_to_2500_nm": 31}, "structure": {"cell": {"a": 4.084, "c": 3.869}, "sites": [["Mg", "1a", 0, 0, 0], ["Ni", "1c", 0.5, 0.5, 0], ["Ir", "2e", 0, 0.5, 0.5], ["B", "1d", 0.5, 0.5, 0.5]], "relaxed_in": "r²SCAN", "starting_structure": "a calculated one from the Alexandria database"}, "ground_state": {"method": "r²SCAN", "program": "dft", "energy_above_hull_meV_per_atom": 99, "magnetic_order": "ferromagnetic"}, "notes_on_the_results": {"notes": ["The free electrons' plasma energy is 3.47 eV (3.5 across c and 3.4 along c). The mean ε₁ first rises through zero at 0.61 eV, but with an ε₂ of 39 that is too damped to count as a plasmon. The lowest zero that is sharp, or has little loss, is the plasmon at 16.42 eV.", "The mean ε₂ of the transitions between bands is already over 1 at 0.3 eV, the lowest energy that is looked at, so no onset is given. A clear window, in which it stays under 1 just above the plasmon, is looked for only where the plasmon lies under 5 eV.", "At 633 nm, by axis, ε is 3.7 + 16i across c and −6.8 + 20i along c. Depending on the polarisation, it reflects 46% across c and 61% along c, a contrast of 15 points.", "The absorption of a small sphere of it in water has no strong, clear peak between 0.5 and 5 eV, but rises to 55 μm² per μm³ by 5 eV. The sphere's plasmon needs ε₁ near −3.5 and a small ε₂.", "From 1.46 eV to 3.06 eV, ε₁ is negative for one polarisation and positive for another, and that is the widest of several such stretches. But to count as hyperbolic it has to be larger in size than ε₂ in both, and no such range is 0.05 eV wide. Within that stretch it comes nearest at 2.08 eV, where ε is 6.0 + 15i across c and −6.3 + 18i along c."]}, "run_times": {"this_property": ["r²SCAN single point with independent-particle optics (5 atoms, 1,296 k-points, 648-point k-mesh for the optics, 71 bands, k·p interpolation between the k-points, spin-polarised): 65 s on 4 vCPUs (AMD EPYC)."]}}